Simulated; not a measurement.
{"formula": "LaRu2Zn2C", "space_group": "P4/mmm", "property": "electric field gradients and quadrupole couplings", "method": {"name": "r²SCAN", "program": "dft", "known_error": "In our tests on 74 crystals, 83 quadrupole couplings of various elements lay typically 10% from the measured ones, and within 25% four times in five, though small ones can be far off."}, "notes": ["The gradients are for atoms at rest. Vzz is the tensor's principal value of largest size. A coupling is the size of eQVzz/h, for the isotope's tabulated quadrupole moment Q (Stone, IAEA, INDC(NDS)-0833, 2021)."], "caution": "Some of these results are doubtful; see the notes after them.", "values": {"sites": {"La": {"Vzz_1e21_V_per_m2": -14.4, "asymmetry": 0.0, "Vzz_axis": "along c (towards a neighbouring C)", "isotope": "139La", "quadrupole_coupling_size_MHz": 71.7, "highest_NQR_line_MHz": 15.4}, "Ru": {"Vzz_1e21_V_per_m2": 8.8, "asymmetry": 0.43, "isotope": "101Ru", "quadrupole_coupling_size_MHz": 97.9, "highest_NQR_line_MHz": 28.4}, "Zn": {"Vzz_1e21_V_per_m2": -4.94, "asymmetry": 0.0, "isotope": "67Zn", "quadrupole_coupling_size_MHz": 14.6, "highest_NQR_line_MHz": 4.37}, "C": {"Vzz_1e21_V_per_m2": 3.25, "asymmetry": 0.0}}}, "structure": {"cell": {"a": 4.111, "c": 5.609}, "sites": [["La", "1a", 0, 0, 0], ["Ru", "2e", 0, 0.5, 0.5], ["Zn", "2h", 0.5, 0.5, 0.2245], ["C", "1b", 0, 0, 0.5]], "relaxed_in": "r²SCAN", "starting_structure": "a calculated one from the Alexandria database"}, "ground_state": {"method": "r²SCAN", "program": "dft", "energy_above_hull_meV_per_atom": 0, "magnetic_order": "none"}, "notes_on_the_results": {"notes": ["At Ru, Zn and C, a coarser mesh of k-points may change the gradient by up to a quarter, or by 0.04 × 10²¹ V/m² where it is small."]}, "run_times": {"this_property": ["r²SCAN single point with electric field gradients (6 atoms, 3,920 k-points): 13 s on 16 vCPUs (AMD EPYC).", "r²SCAN single point with electric field gradients (6 atoms, 1,936 k-points): 23 s on 4 vCPUs (AMD EPYC).", "Together these used 5.0 vCPU-minutes."]}}